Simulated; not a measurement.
{"formula": "Be2SeS", "space_group": "I-42d", "property": "point defect", "of": {"defect": "interstitial Be"}, "method": {"name": "DD-RSH-CAM supercell at one k-point, with the atoms held where r²SCAN left them after a search in PBEsol, and corrected for its size", "program": "VASP 6.6.1, with our DFT code for the band gap and the permittivities, and pydefect 0.10.1 for the correction"}, "notes": ["Charges from +2 to 0 were calculated, in a supercell of 64 atoms whose images lie 10.0 Å apart. There, at one mean-value k-point, away from Γ, VASP relaxed seven defect structures with PBEsol, and then, with r²SCAN, the best at each charge that the defect held. A relaxation stops, often at its first step in the second functional, once it is predicted to gain under 4 meV more in the first or 8 meV in the second, and that gain is counted. One that runs out of steps may have up to 50 meV left. The size correction (after Kumagai and Oba) uses a static permittivity of 7.3.", "Only its likeliest places were calculated, so a lower one may have been missed. Only the nearest neighbours are listed, so longer bonds may be left out.", "The remaining notes are on the crystal's structure and ground state.", "The gap in r²SCAN is typically 20 to 30% too narrow, by our tests."], "caution": "Some of these results are doubtful; see the notes after them.", "structure": {"cell": {"a": 5.015, "c": 10.022}, "sites": [["Be", "8d", 0.268, 0.25, 0.125], ["Se", "4a", 0, 0, 0], ["S", "4b", 0, 0, 0.5]], "relaxed_in": "r²SCAN", "starting_structure": "a calculated one from the Alexandria database"}, "values": {"host_band_gap_eV": 4.21, "stable_charges": [2, 0], "further_charges_may_be_stable": true, "transition_levels": [{"charges": "+2/0", "above_valence_band_eV": 3.16, "below_conduction_band_eV": 1.05}]}, "ground_state": {"method": "r²SCAN", "program": "our DFT code", "energy_above_hull_meV_per_atom": 10, "magnetic_order": "none"}, "notes_on_the_results": {"notes": ["VASP then ran DD-RSH-CAM on three of the defect's structures and on the perfect cell, with the atoms held. Those are the states that were stable in r²SCAN or might become so, and the hybrid hasn't tested any other charge. The valence-band top is the perfect cell's highest level, moved by r²SCAN's step from its k-point to the true top, and the gap of 4.2 eV is DD-RSH-CAM's by our DFT code. DD-RSH-CAM's share of exact exchange falls from 100% at short range to 19% at long range, which is the inverse of the crystal's electronic permittivity, and is half way between at 0.4 Å.", "As the Fermi level rises through the gap, the defect's charge goes from +2 to 0. (+2/0) lies 3.16 eV above the valence-band top and 1.05 eV below the conduction-band bottom. It takes more than one electron at once, but there the charge +1 lies 0.08 eV higher, so near that a negative U isn't shown. No negative state was found to be stable in the gap.", "Counting from the valence-band top, the study from r²SCAN's energies, in HSE06's gap of 3.7 eV, has (+2/0) at 2.84 eV. That puts (+2/0) 0.86 eV below HSE06's conduction-band bottom.", "At a charge of +2, it has 2 S at 2.10 Å, 2 Se at 2.20 Å and 1 Be at 2.50 Å. At a charge of 0, it has 3 Be at 2.02 to 2.09 Å, 1 S at 2.14 Å and 2 Se at 2.21 to 2.29 Å.", "No run was made at a negative charge, since the search stops where PBEsol shows no level of the defect's own for more electrons, so such a state isn't ruled out."], "on_the_method": {"known_error": "This sort of defect wasn't checked systematically, but donors' levels deeper than 0.1 eV were 0.4 eV from measured ones on average, and anion vacancies' 0.2 eV."}}, "run_times": {"this_property": ["Our DFT code, r²SCAN DFPT permittivity and Born charges with their ground state (8 atoms, 75 k-points, further k-points of its own for the field's response): 14 s on 4 vCPUs (AMD EPYC).", "Our DFT code, RPA@r²SCAN dielectric matrix at one q-point with its ground state (8 atoms, 9 k-points, 1,131 empty bands, 150 eV screening cutoff): 23 s on 16 vCPUs (Intel Xeon).", "Our DFT code, DD-RSH-CAM single point (8 atoms, 75 k-points): 16 s on 16 vCPUs (Intel Xeon).", "Our DFT code, DD-RSH-CAM's screened stand-in single point with band energies (8 atoms, 75 k-points, bands at 1 k-point): 25 s on 16 vCPUs (Intel Xeon).", "Our DFT code, r²SCAN single point (8 atoms, 75 k-points): 5 s on 4 vCPUs (Intel Xeon).", "Our DFT code, HSE06 single point with band energies (8 atoms, 75 k-points, bands at 1 k-point): 10 s on 16 vCPUs (AMD EPYC).", "Our DFT code, r²SCAN single point with band energies (8 atoms, 147 k-points, bands at 4 k-points): 6 s on 4 vCPUs (Intel Xeon).", "Our DFT code, r²SCAN DFPT Γ-point phonons, permittivity and Born charges with their ground state (8 atoms, 75 k-points, further k-points of its own for the field's response): 25 s on 4 vCPUs (AMD EPYC).", "pydefect, finite-size charge corrections, 9 runs: 2 to 3 s each on 4 vCPUs, summing to 23 s.", "Its runs, timed or not, include those on the perfect crystal, and the semilocal search for the defect's structures."]}}